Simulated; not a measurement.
{"formula": "La2AuC2", "space_group": "C2/c", "property": "Mössbauer parameters", "of": {"nucleus": "197Au"}, "method": {"name": "r²SCAN", "program": "dft", "known_error": "Those of linear gold(I) were 11 to 38% too small, and those of square-planar gold(III) up to 1.9 mm/s off, most of all where the measured one is near zero."}, "notes": ["Spin–orbit coupling is left out, which can move the gradients at and beside Au. In our tests it moved some heavy elements' by next to nothing, and Bi's in Bi₂Se₃ by over half.", "The line was fitted to shifts from −1.47 to +2.45 mm/s, so one outside that range may be further off."], "values": {"sites": {"Au": {"isomer_shift_mm_per_s": null, "quadrupole_splitting_mm_per_s": 1.34, "Vzz_1e21_V_per_m2": 11.6, "asymmetry": 0.74, "Vzz_axis": "along a"}}}, "structure": {"cell": {"a": 14.647, "b": 4.279, "c": 7.149, "beta": 102.77}, "sites": [["La", "8f", 0.1446, 0.1763, 0.1355], ["Au", "4e", 0, 0.6635, 0.25], ["C", "8f", 0.227, 0.3687, 0.5271]], "relaxed_in": "r²SCAN", "starting_structure": "a calculated one from the Alexandria database"}, "ground_state": {"method": "r²SCAN", "program": "dft", "energy_above_hull_meV_per_atom": 29, "magnetic_order": "none"}, "notes_on_the_results": {"notes": ["The parameters are for atoms at rest. Velocities are for the γ ray of 77.3 keV. The splitting has the sign of eQVzz, for the ground level's tabulated quadrupole moment Q of +547 mb (Stone, IAEA, INDC(NDS)-0833, 2021).", "At Au the isomer shift comes out as +8.46 mm/s.", "By Löwdin's projections in the DFT code, Au's d orbitals hold 9.68 electrons, and dxy + dx²−y² − (dxz + dyz)/2 − dz² is +0.01, with z along the axis of Vzz. These counts move charge from anions to cations, so they compare only between sites with like neighbours, and to about 0.03 electron. A positive imbalance makes Vzz more positive, but uneven p orbitals, which aren't counted, often outweigh it.", "The isomer shift is against a source in Pt, from the density at the nucleus by a straight line that is fitted to the measured shifts of 12 sites. It misses those by nearly a fifth of their range, so the shift isn't given as a value."]}, "run_times": {"this_property": ["r²SCAN single point with electric field gradients (10 atoms, 1,920 k-points): 62 s on 16 vCPUs (Intel Xeon).", "r²SCAN single point with electric field gradients on a coarser k-mesh as a check (10 atoms, 972 k-points): 14 min on 4 vCPUs (Intel Xeon).", "r²SCAN single point (10 atoms, 432 k-points): 18 s on 16 vCPUs (AMD EPYC).", "Together these used 78 vCPU-minutes."]}}